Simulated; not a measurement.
{"formula": "CrRh5Al4", "space_group": "P4/mmm", "property": "magnetocrystalline anisotropy and orbital moments", "method": {"name": "r²SCAN with spin–orbit coupling, in the projected form, by second variation, summed by tetrahedra", "program": "dft", "known_error": "On 20 ferromagnetic metals in our tests, given their measured structures and orders, it had the measured easy direction for 16 and the anisotropy constant within a factor of two for 10, but another order can reverse its sign. r²SCAN has no unique form for spins that can tilt. On 60 random magnets with small cells, in the DFT code but with smearing, older PAW data and coarser k-meshes, the spin–orbit part in its multicollinear form, which we trust less, differed from the projected form's by a median of 21%, and had the other sign for 6. In the projected form, second variation came within 10% of self-consistent runs for 56 of the 58 of those that had both."}, "notes": ["These values belong to the calculated collinear order, which may well not be the real one, and another order would have others.", "In the calculated order, spins are opposed in all of the Cr–Cr pairs at 2.96 Å and in none at 4.18 Å. The real crystal's pattern can be another.", "The anisotropy is for 0 K, and includes the dipolar energy. We haven't tested the orbital moments against measurements.", "The remaining notes are on the crystal's structure and ground state.", "r²SCAN puts the magnetic metals Cr, Fe and Co too low in energy beside many of their compounds, so one that has been made can seem unstable, most of all where that element is among its competing phases.", "A non-collinear magnetic order, of which none was calculated, may be lower.", "r²SCAN can give a metal moments that are too large, or that the real one lacks, and can choose the wrong order."], "caution": "Some of these results are doubtful; see the notes after them.", "structure": {"cell": {"a": 2.956, "c": 15.291}, "sites": [["Cr", "1a", 0, 0, 0], ["Rh", "1d", 0.5, 0.5, 0.5], ["Rh", "2h", 0.5, 0.5, 0.1107], ["Rh", "2h", 0.5, 0.5, 0.3053], ["Al", "2g", 0, 0, 0.2036], ["Al", "2g", 0, 0, 0.4015]], "relaxed_in": "r²SCAN", "starting_structure": "a calculated one from the Alexandria database"}, "values": {"anisotropy_constant_MJ_per_m3": -0.0019, "anisotropy_energy_meV_per_magnetic_atom": -0.0016, "easy_plane_at_right_angles_to": "c", "direction_is_clear_of_the_k_point_error": false, "orbital_moments_μB": {"spins along c": {"Cr": 0.001}, "spins along a": {"Cr": 0.014}}}, "ground_state": {"method": "r²SCAN", "program": "dft", "energy_above_hull_meV_per_atom": 10, "magnetic_order": "antiferromagnetic"}, "notes_on_the_results": {"notes": ["Spin–orbit coupling is added to the collinear state by second variation. In r²SCAN the spin moments within atomic spheres are Cr ±3.13 μB.", "The spins come out lying in the plane at right angles to c. Along c they cost 0.0016 meV per magnetic atom more, so K = −0.0019 MJ/m³, to within about 0.0108 from the k-points and how they are summed. K is too near its error, so which direction is easier isn't settled.", "In meV per magnetic atom, the energy along a less that along c is made of −0.066 from spin–orbit coupling in second variation with smearing, +0.018 from removing the smearing and +0.047 from the dipolar fields between the atoms (without a sample's shape). Half the change in each element's spin–orbit energy is Cr +0.194, Rh −0.273, Al −0.005. That splits what two elements cause together equally between them, and would add up to the first part if second order were exact.", "Orbital moments are means over a site's atoms, projected on orthogonalised (Löwdin) atomic orbitals, in second variation, and positive where parallel to the atom's spin.", "The elements' parts nearly cancel, so second variation may be far off a self-consistent result.", "The dipolar part is summed over the spin density of the run without spin–orbit coupling. It leaves out each atom's field on itself, taking an atom to be all the points that lie nearest to it. With touching spheres as the atoms, it would be +0.046 meV per magnetic atom, in place of +0.047.", "In its projected form, r²SCAN sees the spin density only along the direction that is being tested, so a tilt of the spins away from that direction has no exchange field.", "The finest k-mesh has 1,944 points. The directions' energies are summed on it by tetrahedra, which have no smearing but converge more slowly with the k-mesh. The density, the spin and orbital moments and the elements' shares have a Gaussian smearing of 0.1 eV. The PAW data and the cutoff, of 528 eV, are the defaults of the DFT code.", "The remaining notes are on the crystal's structure and ground state.", "Against the structure on which the magnetic orders were first compared, the lowest one's relaxation strains the crystal by up to 2.1% and shifts atoms by up to 0.09 Å."]}, "run_times": {"this_property": ["r²SCAN single point (20 atoms, 243 k-points, spin-polarised): 33 s on 8 vCPUs (Intel Xeon).", "NumPy and SciPy, dipolar sum over the spin density: 12 s on 8 vCPUs (Intel Xeon).", "r²SCAN single point with force-theorem magnetic anisotropy, continued from the converged state (20 atoms, 243 k-points, 1,944-point k-mesh for the non-self-consistent bands, spin-polarised): 4.6 min on 8 vCPUs (Intel Xeon).", "Together these used 43 vCPU-minutes."]}}